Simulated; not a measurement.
{"formula": "YWN3", "space_group": "C2/c", "property": "point defect", "of": {"defect": "N on W's site"}, "method": {"name": "r²SCAN supercell at one k-point, searched from several starting structures in PBEsol, corrected for its size, and set against HSE06's band edges", "program": "VASP 6.6.1, with our DFT code for the band edges and the permittivity, and pydefect 0.10.1 for the correction", "known_error": "This sort of defect wasn't checked systematically, but donors' levels deeper than 0.1 eV were 0.4 eV from measured ones on average, and anion vacancies' 0.6 eV; formation energies were 0.5 eV off for Schottky and Frenkel pairs, nearly all in halides, and a like calculation of neutral oxygen vacancies was 0.8 eV off."}, "notes": ["Charges from +3 to −1 were calculated, in a supercell of 60 atoms whose images lie 9.5 Å apart. There, at one mean-value k-point, away from Γ, VASP relaxed 20 defect structures with PBEsol, and then, with r²SCAN, the best at each charge that the defect held. A relaxation stops, often at its first step in the second functional, once it is predicted to gain under 4 meV more in the first or 8 meV in the second, and that gain is counted. One that runs out of steps may have up to 50 meV left. The size correction (after Kumagai and Oba) uses a static permittivity of 13.3 to 17.0 by axis.", "N₂ is taken as no richer than at 1000 K and 1 bar, and all else is at 0 K.", "This N has no valence electron left to give once the defect's charge is −1, so at +3 the further holes are on the host's atoms. Only the nearest neighbours are listed, so longer bonds may be left out. HSE06 often makes so wide a gap too narrow, by a few tenths of an eV or, in the widest, by over 2 eV, so levels may lie further from one edge or both than is given, and one just inside the true gap may be missed. The edges' error also passes into the formation energies of charged states, and of those with a shallow or localised carrier.", "The remaining notes are on the crystal's structure and ground state.", "The gap in r²SCAN is typically 20 to 30% too narrow, by our tests."], "caution": "Some of these results are doubtful; see the notes after them.", "values": {"host_band_gap_eV": 3.38, "stable_charges": null, "transition_levels": [{"charges": "+3/+1", "above_valence_band_eV": null, "below_conduction_band_eV": null}, {"charges": "+1/0", "above_valence_band_eV": null, "below_conduction_band_eV": null}, {"charges": "0/-1", "above_valence_band_eV": 1.23, "below_conduction_band_eV": 2.15}], "formation_energy_with_fermi_level_at_valence_band_top_eV": {"+3": null, "+2": 4.98, "+1": null, "0": 7.02, "-1": 8.25}, "formation_energy_with_fermi_level_in_mid_gap_eV": 6.56, "growth_for_these_energies": {"favours_the_defect": "most", "chemical_potentials_from_elements_at_0_K_eV": {"N": -1.03, "W": -0.07}, "in_equilibrium_with": ["N₂ gas at 1000 K and 1 bar", "solid YN from the Materials Project"]}, "opposite_growth": {"chemical_potentials_from_elements_at_0_K_eV": {"N": -1.06, "W": 0.0}, "in_equilibrium_with": ["elemental W", "solid YN from the Materials Project"], "adds_to_formation_energy_eV": 0.1}, "unpaired_electrons": {"+3": 0, "+1": 0, "0": 1, "-1": 0}, "capture_of_a_carrier": {"charge_before": 0, "captures": "electron", "zero_phonon_line_eV": 2.15, "relaxation_energy_eV": 0.62, "mean_phonon_energy_meV": 70, "huang_rhys_factor": 8.8, "classical_barrier_to_nonradiative_capture_eV": 0.95, "emission_peak_if_radiative_eV": 1.53, "emission_width_at_300_K_eV": 0.52}}, "structure": {"cell": {"a": 10.997, "b": 9.484, "c": 6.237, "beta": 111.24}, "sites": [["Y", "4e", 0, 0.0893, 0.25], ["Y", "4e", 0, 0.7059, 0.25], ["W", "8f", 0.2091, 0.4093, 0.2321], ["N", "8f", 0.1112, 0.1097, 0.6535], ["N", "8f", 0.133, 0.2417, 0.154], ["N", "8f", 0.143, 0.5011, 0.4436]], "relaxed_in": "r²SCAN", "starting_structure": "a calculated one from the Materials Project"}, "ground_state": {"method": "r²SCAN", "program": "our DFT code", "energy_above_hull_meV_per_atom": 14, "magnetic_order": "none"}, "notes_on_the_results": {"notes": ["Aligned by the mean electrostatic potential, HSE06's valence-band top lies 0.44 eV below r²SCAN's, and its conduction-band bottom 0.25 eV above r²SCAN's, whose gap is 2.69 eV with the supercell's settings. These values leave out spin–orbit coupling, which narrows the ground state's gap by 0.02 eV. Unless it is said below, a deep level stays put while those edges move, so its depth changes by that edge's shift.", "At a charge of −1, it has 2 N at 1.19 Å, where W had 4 N at 1.78 to 1.93 Å (of which 2 N are now 2.83 to 3.12 Å away), and lies 1.2 Å off the site. At a charge of 0, with one unpaired electron and 58% of the atoms' spin on one N, it has 2 N at 1.18 Å, where W had 4 N at 1.78 to 1.93 Å (of which 2 N are now 2.82 to 3.12 Å away), and lies 1.1 Å off the site. At a charge of +3, it has 3 N at 1.24 to 1.60 Å, where W had 4 N at 1.78 to 1.93 Å (of which 1 N is now 2.36 Å away), and lies 0.6 Å off the site, and one N atom has moved 2.4 Å off its site, and two N have formed a bond of 1.21 Å.", "At a charge of +1 it or the atoms near it can rearrange, but the best such structure that was found misses being stable by 0.38 eV where it comes nearest: it has 3 N at 1.30 to 1.37 Å, where W had 4 N at 1.78 to 1.93 Å (of which 1 N is now 2.28 Å away), and lies 0.6 Å off the site, and one N atom has moved 2.7 Å off its site, and two N have formed a bond of 1.34 Å.", "At a charge of 0 the defect can capture an electron from the conduction-band bottom, which frees 2.15 eV. The atoms then move, by 2.3 amu^½ Å in mass-weighted distance, and give 0.62 eV to phonons, so the emission peaks at 1.53 eV. Of that relaxation, 0.16 eV is the correction for the cell's size, mostly for the ions' polarisation beyond it. The motion and its forces are only those within the cell. By the forces that set off that motion, the phonons' mean energy is 70 meV, and so the Huang–Rhys factor is 8.8. That makes the band 0.49 eV wide at half its height in the cold, and 0.52 eV at 300 K. The two states' parabolas cross 0.95 eV up, which is the classical barrier to capture without light. Any error in HSE06's gap passes into these energies. Stiff modes rule the phonons' mean energy, so the Huang–Rhys factor is a lower bound. In our tests in GaN, this method's emission peaks were 0.15 to 0.9 eV too low.", "The closed shell at a charge of +1 came out unstable beside a stable open one, from whose structure it wasn't started. So a lower form or spin of it may have been missed, and its energy and levels aren't settled. A separate search, for the crystal's doping limits, found this defect lower, with a formation energy at the valence-band top of 3.13 eV at a charge of +4 and 3.59 eV at +3. So which charges are stable isn't settled, nor is any level or energy that this undercuts.", "These numbers aren't settled, and are only for information. The charges that came out stable are +3, 0 and −1. With the Fermi level at the valence-band top, the formation energy came out at 3.88 eV at a charge of +3 and 6.35 eV at +1. Counted from the valence-band top, the runs put the level (+3/0) at 1.05 eV.", "The remaining notes are on the crystal's structure and ground state.", "The crystal lies 14 meV per atom above another structure of this formula, one from our own calculations in space group Pnma."]}, "run_times": {"this_property": ["Our DFT code, r²SCAN single point (20 atoms, 36 k-points): 11 s on 4 vCPUs (Intel Xeon 6975P-C).", "Our DFT code, HSE06 single point with band energies (20 atoms, 36 k-points, bands at 7 k-points): 3.3 min on 16 vCPUs (AMD EPYC).", "Our DFT code, r²SCAN single point with band energies (20 atoms, 75 k-points, bands at 4 k-points): 19 s on 4 vCPUs (Intel Xeon Platinum 8488C).", "Our DFT code, r²SCAN DFPT Γ-point phonons, permittivity and Born charges with their ground state (20 atoms, 48 k-points, further k-points of its own for the field's response): 5 s on one H100 GPU.", "pydefect, finite-size charge corrections, 27 runs: 2 to 4 s each on 4 vCPUs, summing to 71 s.", "Its runs, timed or not, include those on the perfect crystal, and any on an element, but not those behind its hull of competing phases."]}}